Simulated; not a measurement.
{"formula": "FrHoCdSe3", "space_group": "Cmcm", "property": "band gap", "method": {"name": "HSE06, without phonons or spin–orbit coupling, but for the values that name the coupling", "program": "our DFT code", "known_error": "In our tests on six semiconductors with 4f electrons in the core, HSE06's gap was narrower than the measured one, mostly an edge of absorption, by 0.35 eV on average and by up to 0.6."}, "notes": ["Real 4f levels can lie within the gap, and absorb light below it.", "The remaining notes are on the crystal's structure and ground state.", "Nearly all the compounds of Fr from which the hull is built are copies of like elements' compounds, so a missing competing phase is likelier than usual.", "Ho is calculated as trivalent, with its 4f electrons held in the core, so their moment and levels are left out. Its PAW file is pslibrary's, regenerated with an added f projector that was set by agreement with VASP.", "The ground state's values with spin–orbit coupling are our DFT code's without it, plus the changes that VASP finds in r²SCAN, since our DFT code can't add it with our PAW files that hold 4f electrons in the core."], "caution": "The crystal's structure or ground state is in some doubt; see the notes after the results.", "structure": {"cell": {"a": 4.229, "b": 16.156, "c": 11.046}, "sites": [["Fr", "4c", 0, 0.2573, 0.25], ["Ho", "4a", 0, 0, 0], ["Cd", "4c", 0, 0.5434, 0.25], ["Se", "4c", 0, 0.9429, 0.25], ["Se", "8f", 0, 0.3822, 0.5423]], "relaxed_in": "r²SCAN+rVV10", "starting_structure": "a guess, made by putting other elements into another crystal's structure, with its cell estimated from like compounds, by learned potentials and a fit to DFT's volumes"}, "values": {"band_gap_eV": 2.97, "gap_type": "direct", "valence_top_at": "Γ", "conduction_bottom_at": "Γ", "least_direct_gap_eV": 2.97, "band_gap_with_spin_orbit_eV": 2.84, "least_direct_gap_with_spin_orbit_eV": 2.84}, "ground_state": {"method": "r²SCAN+rVV10", "program": "our DFT code", "energy_above_hull_meV_per_atom": 0, "band_gap_eV": 2.54, "band_gap_with_spin_orbit_eV": 2.41, "magnetic_order_without_4f_moments": "none"}, "notes_on_the_results": {"notes": ["The gap with spin–orbit coupling is HSE06's, less the 0.13 eV that the coupling takes from the gap in VASP's r²SCAN on this structure. That is only an estimate, and may be too wide, since VASP's band edges weren't searched for. The least direct gap with it is estimated in the same way. The coupling can't be added in our DFT code, since our PAW files with 4f electrons in the core are only scalar-relativistic.", "The remaining notes are on the crystal's structure and ground state.", "The ground state's band edges weren't searched for again with spin–orbit coupling, so its gap with that may be too wide."]}, "run_times": {"this_property": ["Our DFT code, HSE06 single point with band energies (12 atoms, 24 k-points, bands at 3 k-points): 3.3 min on 32 vCPUs (Intel Xeon)."]}}